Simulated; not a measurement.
{"material": "PdCu₃ on AlN(000-1)", "family": "contacts to nitride semiconductors", "design": {"semiconductor": "AlN", "face": "(000-1)", "contact": "PdCu3"}, "name": "PdCu₃ on AlN(000-1)", "semiconductor": "AlN", "semiconductor_face": "(000-1)", "contact": "PdCu3", "contact_structure": "relaxed from COD 5910109", "contact_space_group": "Pm-3m", "spin": "none, so any magnetic order is left out", "terminating_element": null, "segregated_element": null, "method": "Periodic cells of alternating semiconductor and contact, each with two interfaces and its own orientation of the contact, which takes the strain. The learned potential PET-MAD chose each cell's endings and arrangement. Our DFT code then relaxed all but the semiconductor's middle in r²SCAN (PAW, 480 eV). A barrier joins r²SCAN's Fermi level to the bulk's HSE06 band edges through the electrostatic potential in that middle, with spin–orbit coupling in the valence edge. It is the named face's, and the interface energy is the mean of that face's and the opposite one's. The interface energy is against the bulk semiconductor and the strained contact, whose strain energy is the learned potential's, at the chemical potentials given, which are in the middle of any range that is left free, and against the pure element for any added atoms. That with no reservoir has each cell at the potentials that favour it least, of those that the two crystals allow. A relaxation has settled once its forces are under 0.12 eV/Å and the next step promises under 0.03 eV, or once they are under 0.35 eV/Å and two steps have gained under 0.03 eV.", "check_against_measurements": {"summary": "This method failed its comparison with measurements on such contacts. Against published electron barriers of 13 contacts on GaN and AlN, it was 1.16 eV off (root mean square), though studies of n-type and p-type layers differ by more than that among themselves. Within one study, the difference between two contacts was 1.00 eV off, which is worse than the 0.42 eV of predicting none. AlGaN₂, BN, most compounds and interface energies are unchecked. That comparison came before the search was made to favour stoichiometric faces, and a rerun of most of its cases was still worse than predicting none. The calculated gaps of GaN and AlN are 3.15 and 5.61 eV, against a measured 3.43 (Liu et al., MRS Proceedings) and 6.02 (Physical Review B 82, 075208, 2010). So these values are this method's, and aren't known to be a real contact's.", "properties": {}}, "notes": ["on this polar face the barrier is rough, as the potential's slope in the semiconductor's middle is followed in a straight line to the face", "every interface is clean and at 0 K; the search lets the outer 3 to 4 Å of each crystal mix, which for a reactive metal can take up most or all of the contact, as that may be only 11 Å thick", "the search is short and can miss the lowest arrangement, and the barriers have no image lowering or band bending", "the k-mesh is shifted to leave out the zone's centre, so states at a band's very edge aren't sampled; a negative barrier means that the Fermi level lies in the band, and its size is rough", "VASP supplied the band edges' small steps from the k-mesh to the true extrema, and the spin–orbit shift", "in choosing the cells, any more or less N than a stoichiometric face has was priced at whichever end of the semiconductor's range of chemical potentials favours it least", "the search could add or remove outer atoms, so the element that meets the contact needn't be the one that usually ends this face"], "electron_barrier_eV": 3.56, "hole_barrier_eV": 2.04, "hse06_band_gap_eV": 5.61, "interface_energy_J_per_m2": 1.89, "interface_energy_with_no_reservoir_J_per_m2": 1.92, "values_are": "means over the cells", "cells_without_a_result": 0, "barrier_standard_error_eV": 0.19, "barrier_standard_error_is": "from the 0.27 eV by which such a contact's cells usually scatter", "chemical_potentials_against_the_elements_eV": {"Al": -1.63, "N": -1.63, "Pd": -0.2, "Cu": -0.07}, "cells": [{"contact_face": "(100)", "contact_strains_percent": [3.6, -0.3], "area_angstrom2": 41.8, "formula": "Al45Cu35N45Pd13", "electron_barrier_eV": 3.6, "hole_barrier_eV": 2.0, "interface_energy_J_per_m2": 1.81, "rough_electron_barrier_at_the_opposite_face_eV": 2.77, "k_mesh": [6, 4, 1], "largest_force_eV_per_angstrom": 0.09, "relaxation_settled": true, "thickest_mixed_layer_angstrom": 0.0, "contact_atoms": 48, "contact_atoms_over_3.6_angstrom_from_the_semiconductors": 36, "structure_from_the_learned_potential": {"lattice_angstrom": [[4.659, 2.69, 0.0], [-6.212, 5.38, 0.0], [0.272, -2.375, 37.164]], "species": ["Cu", "Cu", "Cu", "Cu", "Cu", "Cu", "Cu", "Cu", "Pd", "Pd", "Pd", "Pd", "Al", "Al", "Al", "Al", "Al", "N", "N", "N", "N", "N", "Al", "Al", "Al", "Al", "Al", "N", "N", "N", "N", "N", "Al", "Al", "Al", "Al", "Al", "N", "N", "N", "N", "N", "Al", "Al", "Al", "Al", "Al", "N", "N", "N", "N", "N", "Al", "Al", "Al", "Al", "Al", "N", "N", "N", "N", "N", "Al", "Al", "Al", "Al", "Al", "N", "N", "N", "N", "N", "Al", "Al", "Al", "Al", "Al", "N", "N", "N", "N", "N", "Al", "Al", "Al", "Al", "Al", "N", "N", "N", "N", "N", "Al", "Al", "Al", "Al", "Al", "N", "N", "N", "N", "N", "Cu", "Cu", "Cu", "Cu", "Cu", "Cu", "Pd", "Cu", "Pd", "Pd", "Cu", "Cu", "Cu", "Cu", "Cu", "Cu", "Cu", "Cu", "Pd", "Cu", "Pd", "Cu", "Pd", "Cu", "Cu", "Cu", "Cu", "Cu", "Cu", "Cu", "Pd", "Cu", "Pd", "Cu", "Pd", "Cu"], "cartesian_positions_angstrom": [[-0.237, 5.668, -14.338], [-1.529, 7.888, -14.309], [-1.269, 2.099, -14.303], [-2.558, 4.33, -14.304], [1.054, 3.438, -14.302], [-3.867, 6.559, -14.284], [1.612, 5.2, -12.594], [-2.096, 6.137, -12.572], [2.868, 2.981, -12.465], [-0.777, 3.984, -12.46], [0.524, 1.627, -12.457], [-4.367, 4.661, -12.458], [0.014, 0.016, -10.344], [-0.01, 5.402, -10.321], [-1.526, 2.68, -10.293], [-3.121, 5.365, -10.257], [1.548, 2.679, -10.26], [-1.563, 6.288, -9.698], [-3.096, 3.568, -9.68], [0.01, 3.605, -9.674], [3.114, 3.588, -9.674], [-4.657, 6.27, -9.645], [-1.555, 6.282, -7.76], [3.109, 3.584, -7.748], [-3.104, 3.578, -7.75], [-0.001, 3.593, -7.747], [1.548, 0.894, -7.734], [-0.004, 5.384, -7.18], [-1.55, 2.688, -7.178], [-3.102, 5.375, -7.184], [1.552, 2.693, -7.176], [-1.556, 8.066, -7.17], [-3.103, 5.378, -5.27], [-1.552, 2.69, -5.267], [-0.001, 5.381, -5.268], [-0.001, -0.002, -5.263], [1.554, 2.691, -5.266], [1.554, 0.895, -4.689], [-3.106, 3.585, -4.688], [-1.554, 6.274, -4.685], [3.105, 3.587, -4.685], [-0.0, 3.587, -4.687], [1.553, 0.897, -2.781], [-3.106, 3.586, -2.781], [-1.553, 6.276, -2.781], [3.106, 3.586, -2.781], [0.0, 3.586, -2.781], [-3.106, 5.38, -2.193], [-1.553, 2.69, -2.193], [0.0, 5.38, -2.193], [0.0, 0.0, -2.193], [1.553, 2.69, -2.193], [-3.106, 5.38, -0.294], [-1.553, 2.69, -0.294], [0.0, 5.38, -0.294], [0.0, 0.0, -0.294], [1.553, 2.69, -0.294], [1.553, 0.897, 0.294], [-3.106, 3.586, 0.294], [-1.553, 6.276, 0.294], [3.106, 3.586, 0.294], [0.0, 3.586, 0.294], [1.553, 0.897, 2.193], [-3.106, 3.586, 2.193], [-1.553, 6.276, 2.193], [3.106, 3.586, 2.193], [0.0, 3.586, 2.193], [-3.106, 5.38, 2.781], [-1.553, 2.69, 2.781], [0.0, 5.38, 2.781], [0.0, 0.0, 2.781], [1.553, 2.69, 2.781], [-3.105, 5.38, 4.686], [-1.552, 2.691, 4.682], [0.001, 5.378, 4.686], [0.002, 0.0, 4.682], [1.553, 2.689, 4.685], [1.552, 0.896, 5.275], [-3.104, 3.585, 5.27], [-1.552, 6.278, 5.27], [3.107, 3.587, 5.265], [-0.0, 3.585, 5.275], [3.105, 3.586, 7.163], [-1.554, 6.277, 7.173], [-3.104, 3.586, 7.174], [1.554, 0.898, 7.182], [0.002, 3.587, 7.182], [-3.103, 5.377, 7.754], [-0.0, 5.384, 7.754], [1.562, 2.694, 7.757], [4.65, 2.692, 7.764], [-1.554, 2.681, 7.764], [-3.096, 5.383, 9.66], [0.01, 5.383, 9.661], [1.56, 2.692, 9.664], [0.015, 0.006, 9.666], [-1.539, 2.696, 9.666], [0.009, 3.589, 10.18], [-4.65, 6.279, 10.18], [-3.101, 3.582, 10.228], [-1.552, 6.279, 10.23], [3.102, 3.581, 10.314], [3.564, 2.41, 12.036], [2.322, 4.554, 12.038], [-1.244, 5.698, 12.084], [-3.446, 4.131, 12.085], [-0.028, 3.344, 12.088], [1.335, 0.985, 12.088], [-0.481, 1.505, 13.873], [1.829, 2.839, 13.88], [0.552, 5.092, 13.889], [-3.068, 5.987, 13.889], [-0.734, 7.344, 13.895], [-1.764, 3.747, 13.896], [3.657, 2.406, 15.674], [-1.257, 5.541, 15.677], [-3.586, 4.193, 15.676], [2.368, 4.638, 15.675], [0.036, 3.293, 15.673], [1.327, 1.059, 15.672], [-3.07, 5.987, 17.466], [-0.74, 7.332, 17.469], [0.554, 5.089, 17.47], [-1.775, 3.745, 17.471], [-0.479, 1.504, 17.473], [1.849, 2.849, 17.472], [3.66, 2.395, 19.263], [-1.259, 5.539, 19.264], [-3.588, 4.198, 19.26], [2.367, 4.641, 19.26], [0.037, 3.3, 19.265], [1.335, 1.054, 19.264], [-3.071, 5.984, 21.066], [-0.739, 7.329, 21.062], [0.562, 5.098, 21.058], [-1.779, 3.744, 21.055], [-0.478, 1.499, 21.048], [1.853, 2.85, 21.06]]}, "structure_relaxed_in_r2scan": {"lattice_angstrom": [[4.659, 2.69, 0.0], [-6.212, 5.38, 0.0], [0.254, -2.389, 37.123]], "species": ["Cu", "Cu", "Cu", "Cu", "Cu", "Cu", "Cu", "Cu", "Pd", "Pd", "Pd", "Pd", "Al", "Al", "Al", "Al", "Al", "N", "N", "N", "N", "N", "Al", "Al", "Al", "Al", "Al", "N", "N", "N", "N", "N", "Al", "Al", "Al", "Al", "Al", "N", "N", "N", "N", "N", "Al", "Al", "Al", "Al", "Al", "N", "N", "N", "N", "N", "Al", "Al", "Al", "Al", "Al", "N", "N", "N", "N", "N", "Al", "Al", "Al", "Al", "Al", "N", "N", "N", "N", "N", "Al", "Al", "Al", "Al", "Al", "N", "N", "N", "N", "N", "Al", "Al", "Al", "Al", "Al", "N", "N", "N", "N", "N", "Al", "Al", "Al", "Al", "Al", "N", "N", "N", "N", "N", "Cu", "Cu", "Cu", "Cu", "Cu", "Cu", "Pd", "Cu", "Pd", "Pd", "Cu", "Cu", "Cu", "Cu", "Cu", "Cu", "Cu", "Cu", "Pd", "Cu", "Pd", "Cu", "Pd", "Cu", "Cu", "Cu", "Cu", "Cu", "Cu", "Cu", "Pd", "Cu", "Pd", "Cu", "Pd", "Cu"], "cartesian_positions_angstrom": [[-0.221, 5.684, -14.314], [-1.514, 7.904, -14.291], [-1.252, 2.114, -14.291], [-2.535, 4.351, -14.288], [1.074, 3.456, -14.286], [-3.837, 6.58, -14.264], [1.615, 5.225, -12.6], [-2.054, 6.163, -12.567], [2.878, 3.003, -12.444], [-0.769, 3.99, -12.44], [0.538, 1.64, -12.453], [-4.332, 4.693, -12.443], [0.022, 0.015, -10.342], [-0.004, 5.398, -10.322], [-1.538, 2.679, -10.301], [-3.118, 5.363, -10.259], [1.535, 2.667, -10.262], [-1.558, 6.286, -9.693], [-3.097, 3.566, -9.666], [0.003, 3.598, -9.668], [3.109, 3.581, -9.681], [-4.653, 6.265, -9.628], [-1.556, 6.279, -7.771], [3.106, 3.58, -7.763], [-3.107, 3.576, -7.757], [-0.006, 3.591, -7.756], [1.548, 0.89, -7.738], [-0.007, 5.382, -7.176], [-1.552, 2.683, -7.177], [-3.102, 5.373, -7.177], [1.549, 2.692, -7.176], [-1.56, 8.064, -7.169], [-3.104, 5.377, -5.27], [-1.554, 2.687, -5.27], [-0.003, 5.38, -5.27], [-0.004, -0.003, -5.266], [1.552, 2.691, -5.269], [1.552, 0.895, -4.689], [-3.107, 3.584, -4.687], [-1.554, 6.275, -4.683], [3.104, 3.586, -4.684], [-0.002, 3.586, -4.687], [1.553, 0.897, -2.781], [-3.106, 3.586, -2.781], [-1.553, 6.276, -2.781], [3.106, 3.586, -2.781], [0.0, 3.586, -2.781], [-3.106, 5.38, -2.193], [-1.553, 2.69, -2.193], [0.0, 5.38, -2.193], [0.0, 0.0, -2.193], [1.553, 2.69, -2.193], [-3.106, 5.38, -0.294], [-1.553, 2.69, -0.294], [0.0, 5.38, -0.294], [0.0, 0.0, -0.294], [1.553, 2.69, -0.294], [1.553, 0.897, 0.294], [-3.106, 3.586, 0.294], [-1.553, 6.276, 0.294], [3.106, 3.586, 0.294], [0.0, 3.586, 0.294], [1.553, 0.897, 2.193], [-3.106, 3.586, 2.193], [-1.553, 6.276, 2.193], [3.106, 3.586, 2.193], [0.0, 3.586, 2.193], [-3.106, 5.38, 2.781], [-1.553, 2.69, 2.781], [0.0, 5.38, 2.781], [0.0, 0.0, 2.781], [1.553, 2.69, 2.781], [-3.104, 5.38, 4.685], [-1.551, 2.691, 4.681], [0.002, 5.379, 4.685], [0.003, 0.0, 4.681], [1.554, 2.689, 4.684], [1.553, 0.897, 5.273], [-3.103, 3.586, 5.269], [-1.551, 6.278, 5.269], [3.108, 3.587, 5.264], [0.001, 3.585, 5.273], [3.108, 3.586, 7.162], [-1.551, 6.277, 7.171], [-3.102, 3.585, 7.171], [1.556, 0.898, 7.178], [0.005, 3.586, 7.178], [-3.101, 5.377, 7.751], [0.002, 5.382, 7.751], [1.564, 2.695, 7.757], [4.655, 2.692, 7.763], [-1.551, 2.682, 7.763], [-3.097, 5.383, 9.657], [0.01, 5.381, 9.658], [1.563, 2.693, 9.667], [0.016, 0.006, 9.666], [-1.537, 2.696, 9.666], [0.012, 3.588, 10.184], [-4.648, 6.281, 10.184], [-3.103, 3.583, 10.221], [-1.552, 6.276, 10.223], [3.108, 3.584, 10.311], [3.558, 2.425, 12.048], [2.337, 4.547, 12.049], [-1.259, 5.709, 12.077], [-3.437, 4.116, 12.077], [-0.023, 3.346, 12.09], [1.346, 0.985, 12.09], [-0.483, 1.505, 13.859], [1.824, 2.835, 13.888], [0.555, 5.096, 13.876], [-3.065, 5.986, 13.88], [-0.728, 7.346, 13.891], [-1.76, 3.751, 13.894], [3.66, 2.405, 15.662], [-1.251, 5.542, 15.666], [-3.584, 4.195, 15.665], [2.368, 4.641, 15.663], [0.037, 3.293, 15.662], [1.324, 1.059, 15.662], [-3.07, 5.988, 17.45], [-0.74, 7.332, 17.458], [0.556, 5.091, 17.454], [-1.773, 3.746, 17.458], [-0.48, 1.503, 17.459], [1.85, 2.851, 17.457], [3.662, 2.395, 19.25], [-1.257, 5.542, 19.252], [-3.587, 4.197, 19.247], [2.365, 4.643, 19.246], [0.04, 3.301, 19.25], [1.336, 1.054, 19.251], [-3.069, 5.986, 21.052], [-0.736, 7.331, 21.043], [0.56, 5.097, 21.044], [-1.778, 3.746, 21.031], [-0.479, 1.502, 21.03], [1.853, 2.852, 21.038]]}}, {"contact_face": "(111)", "contact_strains_percent": [3.6, 3.6], "area_angstrom2": 25.1, "formula": "Al27Cu21N27Pd7", "electron_barrier_eV": 3.53, "hole_barrier_eV": 2.08, "interface_energy_J_per_m2": 1.97, "rough_electron_barrier_at_the_opposite_face_eV": 2.94, "k_mesh": [6, 6, 1], "largest_force_eV_per_angstrom": 0.08, "relaxation_settled": true, "thickest_mixed_layer_angstrom": 0.0, "contact_atoms": 28, "contact_atoms_over_3.6_angstrom_from_the_semiconductors": 20, "structure_from_the_learned_potential": {"lattice_angstrom": [[4.659, 2.69, 0.0], [-4.659, 2.69, 0.0], [1.225, 0.11, 37.099]], "species": ["Pd", "Cu", "Cu", "Cu", "Cu", "Cu", "Pd", "Pd", "Al", "Al", "Al", "N", "N", "N", "Al", "Al", "Al", "N", "N", "N", "Al", "Al", "Al", "N", "N", "N", "Al", "Al", "Al", "N", "N", "N", "Al", "Al", "Al", "N", "N", "N", "Al", "Al", "Al", "N", "N", "N", "Al", "Al", "Al", "N", "N", "N", "Al", "Al", "Al", "N", "N", "N", "Al", "Al", "Al", "N", "N", "N", "Cu", "Cu", "Cu", "Cu", "Cu", "Cu", "Pd", "Cu", "Cu", "Cu", "Cu", "Pd", "Cu", "Cu", "Cu", "Pd", "Cu", "Cu", "Cu", "Pd"], "cartesian_positions_angstrom": [[0.179, 1.657, -14.738], [-2.149, 2.952, -14.717], [2.496, 3.014, -14.701], [0.21, 4.341, -14.701], [4.071, 2.999, -12.69], [-0.542, 3.008, -12.646], [1.839, 1.632, -12.539], [1.741, 4.354, -12.505], [-1.597, 2.687, -10.295], [1.561, 2.708, -10.284], [-4.623, 2.674, -10.266], [-0.017, 3.572, -9.692], [-1.532, 0.895, -9.683], [1.549, 0.909, -9.647], [-0.006, 3.581, -7.755], [-1.549, 0.898, -7.752], [1.552, 0.902, -7.735], [-0.001, 5.374, -7.179], [1.552, 2.697, -7.179], [-1.554, 2.688, -7.175], [-1.552, 2.689, -5.265], [-0.0, -0.003, -5.267], [1.554, 2.693, -5.267], [1.552, 0.897, -4.69], [-1.552, 0.896, -4.686], [-0.001, 3.585, -4.686], [1.553, 0.897, -2.781], [-1.553, 0.897, -2.781], [0.0, 3.586, -2.781], [-1.553, 2.69, -2.193], [0.0, 0.0, -2.193], [1.553, 2.69, -2.193], [-1.553, 2.69, -0.294], [0.0, 0.0, -0.294], [1.553, 2.69, -0.294], [1.553, 0.897, 0.294], [-1.553, 0.897, 0.294], [0.0, 3.586, 0.294], [1.553, 0.897, 2.193], [-1.553, 0.897, 2.193], [0.0, 3.586, 2.193], [-1.553, 2.69, 2.781], [0.0, 0.0, 2.781], [1.553, 2.69, 2.781], [-1.55, 2.69, 4.682], [-0.0, -0.001, 4.682], [1.554, 2.69, 4.683], [1.553, 0.895, 5.268], [-1.552, 0.897, 5.274], [0.001, 3.587, 5.276], [1.553, 0.896, 7.166], [-1.552, 0.898, 7.176], [0.001, 3.586, 7.18], [1.556, 2.684, 7.76], [-1.558, 2.692, 7.763], [0.004, 0.003, 7.767], [1.554, 2.691, 9.657], [-1.553, 2.684, 9.662], [0.0, -0.001, 9.666], [-0.001, 3.581, 10.213], [3.104, 3.582, 10.232], [1.56, 0.903, 10.283], [2.928, 1.711, 12.011], [0.483, 3.163, 12.09], [0.818, 0.497, 12.128], [-1.641, 1.532, 12.127], [2.141, 3.087, 14.084], [-2.385, 3.034, 14.095], [-0.152, 4.525, 14.104], [-0.16, 1.785, 14.107], [-0.903, 3.12, 16.182], [3.725, 3.123, 16.181], [1.408, 4.446, 16.168], [1.417, 1.741, 16.166], [0.631, 0.41, 18.247], [0.638, 3.105, 18.245], [2.966, 1.764, 18.252], [-1.698, 1.769, 18.245], [2.191, 3.11, 20.309], [-2.47, 3.107, 20.316], [-0.145, 1.755, 20.311], [-0.137, 4.448, 20.335]]}, "structure_relaxed_in_r2scan": {"lattice_angstrom": [[4.659, 2.69, 0.0], [-4.659, 2.69, 0.0], [1.248, 0.092, 37.04]], "species": ["Pd", "Cu", "Cu", "Cu", "Cu", "Cu", "Pd", "Pd", "Al", "Al", "Al", "N", "N", "N", "Al", "Al", "Al", "N", "N", "N", "Al", "Al", "Al", "N", "N", "N", "Al", "Al", "Al", "N", "N", "N", "Al", "Al", "Al", "N", "N", "N", "Al", "Al", "Al", "N", "N", "N", "Al", "Al", "Al", "N", "N", "N", "Al", "Al", "Al", "N", "N", "N", "Al", "Al", "Al", "N", "N", "N", "Cu", "Cu", "Cu", "Cu", "Cu", "Cu", "Pd", "Cu", "Cu", "Cu", "Cu", "Pd", "Cu", "Cu", "Cu", "Pd", "Cu", "Cu", "Cu", "Pd"], "cartesian_positions_angstrom": [[0.17, 1.691, -14.74], [-2.156, 2.984, -14.712], [2.491, 3.045, -14.698], [0.215, 4.368, -14.71], [4.085, 3.014, -12.704], [-0.547, 3.061, -12.669], [1.819, 1.677, -12.548], [1.769, 4.393, -12.503], [-1.596, 2.688, -10.31], [1.564, 2.694, -10.285], [-4.628, 2.672, -10.279], [-0.012, 3.568, -9.683], [-1.534, 0.892, -9.673], [1.546, 0.898, -9.63], [-0.004, 3.578, -7.769], [-1.548, 0.895, -7.765], [1.553, 0.895, -7.742], [-0.002, 5.371, -7.171], [1.553, 2.693, -7.172], [-1.551, 2.685, -7.167], [-1.551, 2.687, -5.268], [-0.002, -0.004, -5.27], [1.553, 2.691, -5.271], [1.553, 0.896, -4.684], [-1.553, 0.895, -4.68], [0.0, 3.585, -4.679], [1.553, 0.897, -2.781], [-1.553, 0.897, -2.781], [0.0, 3.586, -2.781], [-1.553, 2.69, -2.193], [0.0, 0.0, -2.193], [1.553, 2.69, -2.193], [-1.553, 2.69, -0.294], [0.0, 0.0, -0.294], [1.553, 2.69, -0.294], [1.553, 0.897, 0.294], [-1.553, 0.897, 0.294], [0.0, 3.586, 0.294], [1.553, 0.897, 2.193], [-1.553, 0.897, 2.193], [0.0, 3.586, 2.193], [-1.553, 2.69, 2.781], [0.0, 0.0, 2.781], [1.553, 2.69, 2.781], [-1.551, 2.688, 4.685], [0.001, -0.002, 4.684], [1.554, 2.69, 4.685], [1.554, 0.895, 5.263], [-1.551, 0.895, 5.269], [0.001, 3.586, 5.271], [1.555, 0.893, 7.164], [-1.549, 0.895, 7.176], [0.003, 3.584, 7.179], [1.558, 2.681, 7.75], [-1.556, 2.69, 7.753], [0.007, 0.001, 7.758], [1.556, 2.688, 9.657], [-1.552, 2.682, 9.662], [0.005, -0.002, 9.667], [0.002, 3.58, 10.197], [3.107, 3.58, 10.217], [1.564, 0.901, 10.273], [2.91, 1.711, 12.042], [0.455, 3.182, 12.085], [0.83, 0.51, 12.135], [-1.635, 1.509, 12.117], [2.118, 3.089, 14.077], [-2.378, 3.002, 14.095], [-0.165, 4.538, 14.107], [-0.163, 1.794, 14.097], [-0.894, 3.125, 16.168], [3.714, 3.135, 16.162], [1.408, 4.433, 16.157], [1.421, 1.724, 16.141], [0.628, 0.41, 18.216], [0.648, 3.096, 18.215], [2.969, 1.77, 18.218], [-1.694, 1.776, 18.213], [2.205, 3.119, 20.264], [-2.466, 3.114, 20.268], [-0.138, 1.759, 20.267], [-0.131, 4.451, 20.29]]}}], "notes_on_the_results": {"notes": ["the search could add or remove atoms at the chemical potentials given, as if from a reservoir, and the interface energy includes what that gained; had the two crystals been their only source, with pure elements left over, the same cells would give 1.92 J/m², or less if those elements reacted in turn"]}, "run_times": ["structure search with the learned potential PET-MAD, 2 runs (82 to 138 atoms): 690 to 1,158 s each on 16 vCPUs (AMD EPYC).", "r²SCAN relaxation in our DFT code, 2 runs (82 to 138 atoms): 214 to 322 s each on 16 vCPUs (Intel Xeon).", "r²SCAN single point in our DFT code (138 atoms): 696 s on 16 vCPUs (AMD EPYC).", "r²SCAN single point in our DFT code (82 atoms): 119 s on 16 vCPUs (AMD EPYC)."]}